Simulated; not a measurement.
{"formula": "KAgGaF6", "space_group": "C2", "property": "effective masses", "method": {"name": "r²SCAN without spin–orbit coupling or phonons, as the bare bands' conductivity masses, averaged over each edge's carriers at 300 K", "program": "The DFT code and BoltzTraP2 26.3.1"}, "notes": ["A carrier's mass is the harmonic mean over directions.", "The distance to the next band is the least at one k-point, among the states within 0.1 eV of the edge.", "A density-of-states mass is that of one band with both spins which would hold as many carriers.", "The moments are held in their order, which a real crystal may have lost at 300 K. Another order, even of nearly the same energy, can halve or double a heavy mass.", "Values are capped at 50 mₑ. A heavier mass is only rough, and the interpolation's noise can make it far too light.", "Coordinates of k are in the reciprocal axes of the conventional cell.", "The remaining notes are on the crystal's structure and ground state.", "r²SCAN can choose the wrong magnetic order, or give one to a crystal that really has none."], "caution": "Some of these results are doubtful; see the notes after them.", "structure": {"cell": {"a": 5.705, "b": 9.345, "c": 5.524, "beta": 91.87}, "sites": [["K", "2a", 0, 0, 0], ["Ag", "2b", 0, 0.6718, 0.5], ["Ga", "2b", 0, 0.3341, 0.5], ["F", "4c", 0.1253, 0.4901, 0.6948], ["F", "4c", 0.1356, 0.2047, 0.7139], ["F", "4c", 0.2112, 0.8325, 0.6753]], "relaxed_in": "r²SCAN", "starting_structure": "a calculated one from the Alexandria database"}, "values": {"electron_mass_mₑ": 18, "electron_masses_by_direction_mₑ": {"along b": 11, "at 12° from the normal to the bc plane": 17, "at 12° from c": "over 50"}, "electron_density_of_states_mass_mₑ": 7.8, "effective_density_of_conduction_states_at_300_K_per_cm3": 5.5e+20, "conduction_bottom_at": "zone-boundary point k = (0, 1, 0.5)", "distance_to_the_next_conduction_band_of_its_spin_eV": 4.34, "distance_to_the_conduction_bottom_of_the_other_spin_eV": 3.81, "hole_mass_mₑ": 10, "hole_masses_by_direction_mₑ": {"at 5° from a": 4.2, "along b": 25, "at 5° from the normal to the ab plane": "over 50"}, "hole_density_of_states_mass_mₑ": 6.7, "effective_density_of_valence_states_at_300_K_per_cm3": 4.4e+20, "valence_top_at": "zone-boundary point k = (0, 0, 0.5)", "distance_to_the_next_valence_band_of_its_spin_eV": 1.03, "distance_to_the_valence_top_of_the_other_spin_eV": 0.33}, "ground_state": {"method": "r²SCAN", "program": "dft", "energy_above_hull_meV_per_atom": 44, "magnetic_order": "ferromagnetic", "kind_of_order_is_decided_in_this_method": false}, "notes_on_the_results": {"notes": ["Electrons, whose edge lies at the zone-boundary point k = (0, 1, 0.5): 11.0 mₑ along b, 16.7 at 12° from the normal to the bc plane and 58 at 12° from c, with a harmonic mean of 17.9. Their density-of-states mass, that of one band with both spins which would hold as many carriers as all their valleys do, is 7.79 mₑ. At the edge's own wavevector, the next band of its spin lies 6.36 eV higher. Among the states within 0.1 eV of the edge, that vertical distance falls to about 4.34 eV. The other spin's edge lies about 3.81 eV higher.", "Holes, whose edge lies at the zone-boundary point k = (0, 0, 0.5): 4.15 mₑ at 5° from a, 24.6 along b and 66 at 5° from the normal to the ab plane, with a harmonic mean of 10.1. Their density-of-states mass, that of one band with both spins which would hold as many carriers as all their valleys do, is 6.72 mₑ. At the edge's own wavevector, the next band of its spin lies 1.32 eV lower. Among the states within 0.1 eV of the edge, that vertical distance falls to about 1.03 eV. The other spin's edge lies about 0.33 eV lower.", "The gap of these bands, 0.90 eV, is well under HSE06's, 2.71, so their edges may be other states than the real ones, or have other shapes.", "The remaining notes are on the crystal's structure and ground state.", "The magnetic order is undecided, since the lowest states are too close to rank with confidence.", "Without a U, the gap in r²SCAN of a compound with moments on an open d shell can be several times too narrow."], "on_the_method": {"known_error": "We have no test on magnets or on bands as narrow as its electrons' and holes', whose masses depend strongly on the functional, and whose real carriers often hop as small polarons."}}, "run_times": {"this_property": ["r²SCAN single point with band energies, 4 runs (9 atoms, 256 k-points, spin-polarised): from 18 s (bands at 114 k-points) to 57 s (bands at 320 k-points) on 16 vCPUs, summing to 2.3 min.", "BoltzTraP2, band interpolation and Boltzmann transport (9 atoms, 4 bands, 279 irreducible k-points): 5 s on 4 vCPUs (Intel Xeon).", "Together these used 37 vCPU-minutes."]}}